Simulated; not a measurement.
{"formula": "Ca5LaZn6", "space_group": "Cmmm", "property": "plasma frequency and Fermi velocity", "method": {"name": "r²SCAN", "program": "The DFT code and BoltzTraP2 26.3.1", "known_error": "In our tests on 28 metals, its plasma frequencies missed the measured ones by 13% in the median and were mostly too high, most of all in the magnets Fe and FeSn, at 1.7 and 2.6 times the measured."}, "notes": ["BoltzTraP2 interpolated the bands from 2169 irreducible k-points. The sums over the Fermi surface are at 300 K, without spin–orbit coupling. The plasma frequency is Drude's, unscreened. All electrons are taken to have one mean free path λ, which isn't calculated. Correlations that make electrons heavier are left out."], "values": {"plasma_frequency_eV": 3.81, "rms_fermi_velocity_1e5_m_per_s": 4.71, "resistivity_times_mean_free_path_1e-16_ohm_m2": 17.0, "lowest_plasma_frequency_eV": 3.64, "highest_plasma_frequency_eV": 4.01, "resistivity_times_mean_free_path_along_best_axis_1e-16_ohm_m2": 15.1, "resistivity_times_mean_free_path_along_worst_axis_1e-16_ohm_m2": 18.6}, "structure": {"cell": {"a": 5.199, "b": 15.562, "c": 7.351}, "sites": [["Ca", "2a", 0, 0, 0], ["Ca", "4i", 0, 0.3349, 0], ["Ca", "4j", 0, 0.3309, 0.5], ["La", "2d", 0, 0, 0.5], ["Zn", "4l", 0, 0.5, 0.2559], ["Zn", "8n", 0, 0.1676, 0.2495]], "relaxed_in": "r²SCAN", "starting_structure": "a calculated one from the Alexandria database"}, "ground_state": {"method": "r²SCAN", "program": "dft", "energy_above_hull_meV_per_atom": 20, "magnetic_order": "none"}, "notes_on_the_results": {"notes": ["The plasma frequency is 4.01 eV along c, 3.78 along b and 3.64 along a, with a root mean square of 3.81. On their own k-mesh, these sums have 0.62 states per eV and atom at the Fermi level.", "The resistivity times λ is 15.1 × 10⁻¹⁶ Ω m² along c, 17.7 along b and 18.6 along a, with a harmonic mean of 17.0."]}, "run_times": {"this_property": ["r²SCAN single point with band energies, 9 runs (12 atoms, 144 k-points): from 11 s (bands at 60 k-points) to 76 s (bands at 2,169 k-points) on 16 vCPUs (AMD EPYC), summing to 4.2 min.", "BoltzTraP2, band interpolation and Boltzmann transport, 5 runs (12 atoms, 8 bands): from 3 s (60 irreducible k-points) to 30 s (2,169 irreducible k-points) on 4 vCPUs (Intel Xeon), summing to 56 s.", "Together these used 70 vCPU-minutes."]}}